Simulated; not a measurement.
{"formula": "Sc4PdZn2Ga", "space_group": "R-3m", "property": "Bader charges", "method": {"name": "r²SCAN, with Bader's analysis of the density", "program": "our DFT code", "known_error": "In our tests on over 100 crystals, our DFT code's and VASP's mean charges of an element differed by 0.01 e in the median, and by about 0.3 e at most, in perchlorates, where our DFT code's match a calculation with all the electrons."}, "notes": ["Sites are numbered by element in the order of the structure's list, and are given only where an element's atoms differ by 0.05 e or more.", "A Bader charge is not an oxidation state: in a salt it's usually smaller, and in an alloy it also counts how the atoms share the space.", "Our own script averages the atoms' charges, and gives any maximum of the density on a bond between two like atoms of a non-metal or metalloid to those atoms.", "Electrons between the atoms, as in an electride, count as an atom's unless the density has a maximum there."], "values": {"mean_charges_e": {"Sc": 1.48, "Pd": -1.99, "Zn": -1.16, "Ga": -1.63}, "charges_of_unlike_sites_e": {"Sc1": 1.45, "Sc2": 1.52}, "mean_basin_volumes_Å3": {"Sc": 11.8, "Pd": 27.9, "Zn": 22.5, "Ga": 26.5}}, "structure": {"cell": {"a": 4.701, "c": 22.991}, "sites": [["Sc", "6c", 0, 0, 0.124], ["Sc", "6c", 0, 0, 0.3741], ["Pd", "3a", 0, 0, 0], ["Zn", "6c", 0, 0, 0.25], ["Ga", "3b", 0, 0, 0.5]], "relaxed_in": "r²SCAN", "starting_structure": "a calculated one from the Alexandria database"}, "ground_state": {"method": "r²SCAN", "program": "our DFT code", "energy_above_hull_meV_per_atom": 5, "magnetic_order": "none"}, "run_times": {"this_property": ["Our DFT code, r²SCAN single point with Bader charges (8 atoms, 784 k-points): 15 s on 4 vCPUs (AMD EPYC)."]}}